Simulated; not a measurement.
{"conductor": "Os (hcp)", "space_group": "P6_3/mmc (194)", "shape": "a free-standing (0001) film", "atoms_in_the_bare_cut's_repeat": "Os5", "cover_on_the_upper_face": "N", "nominal_thickness_nm_at_r²SCAN's_lattice": 1.08, "series": ["The (0001) films of Os (hcp), with N on the upper face", "Covers on the 1.08 nm (0001) film of Os (hcp)"], "about": "The ballistic conductance counts the channels that are open along the current, with the atoms at rest. It's the most that this perfect periodic structure could pass, with ideal contacts, and isn't a resistivity: a real line conducts far less once it's longer than a mean free path, and roughness can scatter its surface's states most.", "method": "Plane-wave PAW DFT in VASP, in r²SCAN, PBEsol, RPBE and PBEsol+SOC, at 450 eV, with the datasets N and Os, about 13 Å of vacuum and no dipole correction. The structure is r²SCAN's, and in PBEsol and RPBE it's scaled evenly to that method's own bulk volume, without being relaxed again. PBEsol+SOC adds spin–orbit coupling to PBEsol's converged potential, without further self-consistency. The self-consistent run, which gives the work function, has a Gaussian smearing of 0.06 eV, and k-points that span 60 Å or more. In its fixed potential we took the bands and their slopes at 1482 k-points in r²SCAN, on a mesh that is 3 times as fine near the Fermi level. Our own script then continued each level linearly across its cell of that mesh, found the chemical potential at 300 K, and averaged the number of open channels over the electrons' energies. The bulk's values are calculated likewise, along the same direction. The nominal thickness is that of a layer that holds the conductor's atoms at the bulk's mean volume for an atom. The adsorption energy is over the bare film and half of a molecule of N2, at 0 K and with no zero-point energy, so a negative one binds. 1 fΩ m² is 10⁻¹⁵ Ω m², and one quantum is 77.5 µS.", "structure_found_by": "It's a flat cut through the crystal. It keeps r²SCAN's bulk lattice along its plane, in the shortest repeat. PBEsol relaxed all its atoms, both as cut and from a shaken start with no symmetry. The shaken one ended no lower, to within 4 meV, so r²SCAN then relaxed the other. Longer repeats and other packings weren't searched, so it needn't be the lowest form, and a real film might reconstruct or break up. One N atom in each 2 of those repeats was then set on the upper face at 6 places in turn, and the whole film was shaken and relaxed in PBEsol. Those ended up to 0.57 eV apart, and r²SCAN relaxed the lowest, in any symmetry that it nearly had and that cost it no energy. Other coverages, other orders and starts beneath the face weren't tried. The cover has one atom in every 2 repeats of the bare film, or 7.7 per nm². It's perfectly ordered, so it changes the bands but scatters nothing. Its atoms lie 2.7 Å apart, in rows that are 4.7 Å apart and run at 60° to [11-20] and 30° to [1-100]. r²SCAN's relaxation has 0.1 eV of smearing, and k-points that span 40 Å or more. With those it also tried a start with parallel moments and one with mixed signs. No moment of 0.1 μB stayed that lowers the cell by 3 meV, so the final runs start with no spin.", "tests": "Our sums gave free electrons' exact conductance within 1% in one, two and three dimensions, but they can miscount at a node or a small gap, usually upwards, unless the mesh there is very fine. Several metals' bulk conductances are within about 1% of those that a second code, our DFT code, gave by another method, and CoSi's and CuAl2's within 3%. A finer mesh moved most tested bulks' by at most about 1%. In seven films, of Cu, Ru, Mo, NiAl, MoP, CoSi and NbAs, a cutoff of 600 eV, 5 Å more vacuum, denser k-points or a finer mesh for the bands moved r²SCAN's conductance by at most 1.1%, its excess energy by 0.4% and its work function by 0.03 eV (0.7%). ", "lab_check": "The conductance hasn't been checked against measurements. The work functions missed our check, on 24 clean faces of ten elements, in films of 1.5 nm or more, against Derry, Kern and Worth's recommended values (as arXiv:1902.07811 quotes them). On average r²SCAN's were 0.28 eV (5.9%) off, PBEsol's 0.20 eV (4.2%) and RPBE's 0.41 eV (8.7%), mostly too low, where our mark was 5%. Their changes between faces were 38 to 43% off, against a mark of 35%, though about 89% had the right sign.", "results": {"r²SCAN": {"ballistic_conductance_along": {"[11-20]": {"in_quanta_of_2e2_over_h_per_nm_of_width": 15.1, "per_area_of_the_cross_section_per_fOhm_m2": 1.08, "the_bulk's_per_fOhm_m2": 1.17, "over_the_bulk's": 0.92, "over_the_bare_film's": 0.687, "quanta_with_the_chemical_potential_shifted_by_eV": {"-0.2": 13.8, "-0.1": 14.5, "+0.1": 14.9, "+0.2": 14.9}, "conductivity_over_the_bulk's_if_all_states_had_one_lifetime": 0.605}, "[1-100]": {"in_quanta_of_2e2_over_h_per_nm_of_width": 16.8, "per_area_of_the_cross_section_per_fOhm_m2": 1.21, "the_bulk's_per_fOhm_m2": 1.12, "over_the_bulk's": 1.07, "over_the_bare_film's": 0.775, "quanta_with_the_chemical_potential_shifted_by_eV": {"-0.2": 15.4, "-0.1": 16.3, "+0.1": 16.8, "+0.2": 16.4}, "conductivity_over_the_bulk's_if_all_states_had_one_lifetime": 0.733}}, "density_of_states_at_the_chemical_potential_per_eV_and_atom_of_the_conductor": 0.774, "the_bulk's_density_of_states": 0.577, "mean_of_the_two_faces'_work_functions_eV": 5.67, "adsorption_energy_eV_per_atom": -0.76}, "PBEsol": {"lengths_scaled_by": 0.9967, "ballistic_conductance_along": {"[11-20]": {"in_quanta_of_2e2_over_h_per_nm_of_width": 15.1, "per_area_of_the_cross_section_per_fOhm_m2": 1.09, "the_bulk's_per_fOhm_m2": 1.19, "over_the_bulk's": 0.917, "over_the_bare_film's": 0.683, "quanta_with_the_chemical_potential_shifted_by_eV": {"-0.2": 13.8, "-0.1": 14.6, "+0.1": 15.2, "+0.2": 15.2}, "conductivity_over_the_bulk's_if_all_states_had_one_lifetime": 0.602}, "[1-100]": {"in_quanta_of_2e2_over_h_per_nm_of_width": 17.0, "per_area_of_the_cross_section_per_fOhm_m2": 1.22, "the_bulk's_per_fOhm_m2": 1.14, "over_the_bulk's": 1.08, "over_the_bare_film's": 0.773, "quanta_with_the_chemical_potential_shifted_by_eV": {"-0.2": 15.5, "-0.1": 16.4, "+0.1": 17.1, "+0.2": 16.7}, "conductivity_over_the_bulk's_if_all_states_had_one_lifetime": 0.732}}, "density_of_states_at_the_chemical_potential_per_eV_and_atom_of_the_conductor": 0.797, "the_bulk's_density_of_states": 0.59, "mean_of_the_two_faces'_work_functions_eV": 5.7, "adsorption_energy_eV_per_atom": -0.96}, "RPBE": {"lengths_scaled_by": 1.0085, "ballistic_conductance_along": {"[11-20]": {"in_quanta_of_2e2_over_h_per_nm_of_width": 15.1, "per_area_of_the_cross_section_per_fOhm_m2": 1.08, "the_bulk's_per_fOhm_m2": 1.17, "over_the_bulk's": 0.92, "over_the_bare_film's": 0.691, "quanta_with_the_chemical_potential_shifted_by_eV": {"-0.2": 13.7, "-0.1": 14.5, "+0.1": 15.1, "+0.2": 15.1}, "conductivity_over_the_bulk's_if_all_states_had_one_lifetime": 0.604}, "[1-100]": {"in_quanta_of_2e2_over_h_per_nm_of_width": 16.9, "per_area_of_the_cross_section_per_fOhm_m2": 1.2, "the_bulk's_per_fOhm_m2": 1.12, "over_the_bulk's": 1.08, "over_the_bare_film's": 0.779, "quanta_with_the_chemical_potential_shifted_by_eV": {"-0.2": 15.3, "-0.1": 16.2, "+0.1": 16.9, "+0.2": 16.5}, "conductivity_over_the_bulk's_if_all_states_had_one_lifetime": 0.729}}, "density_of_states_at_the_chemical_potential_per_eV_and_atom_of_the_conductor": 0.85, "the_bulk's_density_of_states": 0.629, "mean_of_the_two_faces'_work_functions_eV": 5.46, "adsorption_energy_eV_per_atom": -0.4}, "PBEsol+SOC": {"lengths_scaled_by": 0.9967, "ballistic_conductance_along": {"[11-20]": {"in_quanta_of_2e2_over_h_per_nm_of_width": 14.2, "per_area_of_the_cross_section_per_fOhm_m2": 1.02, "the_bulk's_per_fOhm_m2": 1.13, "over_the_bulk's": 0.904, "over_the_bare_film's": 0.677, "quanta_with_the_chemical_potential_shifted_by_eV": {"-0.2": 12.8, "-0.1": 13.5, "+0.1": 14.5, "+0.2": 14.4}, "conductivity_over_the_bulk's_if_all_states_had_one_lifetime": 0.565}, "[1-100]": {"in_quanta_of_2e2_over_h_per_nm_of_width": 16.1, "per_area_of_the_cross_section_per_fOhm_m2": 1.16, "the_bulk's_per_fOhm_m2": 1.09, "over_the_bulk's": 1.06, "over_the_bare_film's": 0.771, "quanta_with_the_chemical_potential_shifted_by_eV": {"-0.2": 14.7, "-0.1": 15.4, "+0.1": 16.5, "+0.2": 16.2}, "conductivity_over_the_bulk's_if_all_states_had_one_lifetime": 0.718}}, "density_of_states_at_the_chemical_potential_per_eV_and_atom_of_the_conductor": 0.838, "the_bulk's_density_of_states": 0.603}}, "agreement_on_the_conductance_per_area": {"[11-20]": {"range_across_methods_as_percent_of_their_mean": 7, "it_is": "below the bulk's in every method"}, "[1-100]": {"range_across_methods_as_percent_of_their_mean": 5, "it_is": "above the bulk's in every method"}}, "inside_the_film": {"about": "In r²SCAN. The shares of the conductance along [11-20] weigh each state by its projections on the atoms' spheres, which favour d orbitals.", "layers": 5, "spacings_of_the_top_layers_in_the_bulk_and_here_A": [[2.16, 2.131], [2.16, 2.204], [2.16, 2.159]], "the_cover": {"atoms_per_nm2": 7.7, "height_over_the_conductor's_highest_atom_A": 1.12, "bonds_within_1.25_times_its_shortest_A": {"Os": [1.95, 1.99, 1.99]}, "percent_of_the_conductance": 1.7}, "percent_of_the_conductance_by_layer_from_the_top": [["Os2", 19.9], ["Os2", 18.5], ["Os2", 17.2], ["Os2", 16.8], ["Os2", 25.8]]}, "structure_in_r²SCAN": {"repeat_A": [[4.1108, 2.3734, 0.0], [-1.3703, 2.3734, 0.0]], "currents'_directions": {"[11-20]": [1.0, 0.0, 0.0], "[1-100]": [0.0, -1.0, 0.0]}, "atoms_A": [["Os", 1.354, 0.815, 7.549], ["Os", 2.725, 1.607, 9.617], ["Os", 1.35, 0.812, 11.751], ["Os", 2.737, 1.613, 13.982], ["Os", 1.307, 0.788, 16.09], ["Os", 2.711, 3.181, 7.546], ["Os", 4.084, 3.973, 9.625], ["Os", 2.727, 3.189, 11.809], ["Os", 4.094, 3.979, 13.985], ["Os", 2.754, 3.206, 16.138], ["N", 2.655, 1.566, 17.257]]}, "run_times": ["r²SCAN relaxation of a bulk crystal, in VASP, 2 runs (2 atoms): 18 to 80 s each on 16 vCPUs (AMD EPYC, Intel Xeon).", "r²SCAN bands of a bulk crystal, in VASP (2 atoms): 145 s on 16 vCPUs (AMD EPYC).", "PBEsol relaxation of a bulk crystal, in VASP, 2 runs (2 atoms): 9 to 31 s each on 16 vCPUs (AMD EPYC, Intel Xeon).", "PBEsol bands of a bulk crystal, in VASP (2 atoms): 44 s on 16 vCPUs (Intel Xeon).", "RPBE relaxation of a bulk crystal, in VASP, 2 runs (2 atoms): 13 to 30 s each on 16 vCPUs (AMD EPYC, Intel Xeon).", "RPBE bands of a bulk crystal, in VASP (2 atoms): 77 s on 16 vCPUs (AMD EPYC).", "PBEsol bands with spin–orbit coupling of a bulk crystal, in VASP (2 atoms): 180 s on 16 vCPUs (Intel Xeon).", "PBEsol relaxation of a film, in VASP, 9 runs (5 to 11 atoms): 41 to 1,623 s each on 16 vCPUs (AMD EPYC, Intel Xeon).", "r²SCAN relaxation of a film, in VASP, 2 runs (5 to 11 atoms): 112 to 1,555 s each on 16 vCPUs (AMD EPYC).", "r²SCAN single point of a film, in VASP, 5 runs (5 to 11 atoms): 75 to 1,436 s each on 16 vCPUs (AMD EPYC, Intel Xeon).", "r²SCAN bands of a film, in VASP, 2 runs (5 to 11 atoms): 1,049 to 4,979 s each on 16 vCPUs (AMD EPYC).", "r²SCAN single point of a bulk crystal, in VASP (2 atoms): 44 s on 16 vCPUs (Intel Xeon).", "PBEsol bands of a film, in VASP, 2 runs (5 to 11 atoms): 413 to 4,860 s each on 16 vCPUs (AMD EPYC).", "PBEsol single point of a bulk crystal, in VASP (2 atoms): 14 s on 16 vCPUs (Intel Xeon).", "RPBE bands of a film, in VASP, 2 runs (5 to 11 atoms): 708 to 2,470 s each on 16 vCPUs (AMD EPYC, Intel Xeon).", "RPBE single point of a bulk crystal, in VASP (2 atoms): 15 s on 16 vCPUs (AMD EPYC).", "PBEsol bands with spin–orbit coupling of a film, in VASP, 2 runs (5 to 11 atoms): 2,361 to 12,101 s each on 16 vCPUs (AMD EPYC).", "PBEsol relaxation of a film, in VASP, which ended unfinished (11 atoms): 1,543 s on 16 vCPUs (Intel Xeon).", "r²SCAN relaxation of a molecule, in VASP, 2 runs (2 atoms): 21 to 35 s each on 16 vCPUs (AMD EPYC).", "r²SCAN single point of a molecule, in VASP (2 atoms): 20 s on 16 vCPUs (AMD EPYC).", "PBEsol single point of a film, in VASP (5 atoms): 65 s on 16 vCPUs (AMD EPYC).", "PBEsol relaxation of a molecule, in VASP, 2 runs (2 atoms): 8 to 25 s each on 16 vCPUs (AMD EPYC, Intel Xeon).", "PBEsol single point of a molecule, in VASP (2 atoms): 11 s on 16 vCPUs (AMD EPYC).", "RPBE single point of a film, in VASP (5 atoms): 53 s on 16 vCPUs (AMD EPYC).", "RPBE relaxation of a molecule, in VASP, 2 runs (2 atoms): 7 to 18 s each on 16 vCPUs (AMD EPYC, Intel Xeon).", "RPBE single point of a molecule, in VASP (2 atoms): 19 s on 16 vCPUs (AMD EPYC)."]}